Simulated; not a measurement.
{"formula": "NaTl4Np3S8", "space_group": "R-3m", "property": "band gap", "method": {"name": "HSE06, without phonons or spin–orbit coupling", "program": "dft"}, "notes": ["HSE06 exaggerates a metal's splitting of the spins, and can make a half-metal of one that really has no such gap, or no moments.", "The calculation keeps the crystal's symmetry, so it could miss a gap that needs orbitals or charges to order, or atoms to pair.", "The remaining notes are on the crystal's structure and ground state.", "A partly filled 5f shell has several states in r²SCAN, and a calculation can end in one that is up to 0.1 eV per atom above the lowest, with another gap and another ranking of the magnetic orders.", "The ground state's moments on neptunium are the spins alone, without the orbital moments that spin–orbit coupling brings. The real moments on neptunium, and their order, may be quite different, or they may vanish.", "r²SCAN puts the filled 5f levels of neptunium too high and the empty ones too low, which can close a gap, and then makes its magnetic order unreliable.", "r²SCAN+rVV10 can give a metal moments that are too large, or that the real one lacks, and can choose the wrong order."], "caution": "Some of these results are doubtful; see the notes after them.", "values": {"band_gap_eV": 0.0, "gap_of_one_spin_eV": 2.25}, "structure": {"cell": {"a": 8.099, "c": 22.186}, "sites": [["Na", "3a", 0, 0, 0], ["Tl", "3b", 0, 0, 0.5], ["Tl", "9d", 0.5, 0, 0.5], ["Np", "9e", 0.5, 0, 0], ["S", "6c", 0, 0, 0.2656], ["S", "18h", 0.1586, 0.8414, 0.6002]], "relaxed_in": "r²SCAN+rVV10", "starting_structure": "a calculated one from the Alexandria database"}, "ground_state": {"method": "r²SCAN+rVV10", "program": "dft", "energy_above_hull_meV_per_atom": 38, "band_gap_eV": 0.0, "band_gap_with_spin_orbit_eV": 0.0, "magnetic_order": "ferromagnetic", "kind_of_order_is_decided_in_this_method": false}, "notes_on_the_results": {"notes": ["The bands touch, cross or nearly do, so any gap is under 0.05 eV.", "The band edges aren't followed once the gap has closed, so how far the bands overlap or have crossed is unknown.", "It is a half-metal in HSE06: the minority spin has a gap of 2.25 eV, with the Fermi level about 0.8 eV above the gap's lower edge.", "HSE06's state is the lower of two that were found with the d or f orbitals filled differently, by 3 meV per atom.", "In r²SCAN+rVV10 it is a half-metal too.", "The remaining notes are on the crystal's structure and ground state.", "The magnetic order is undecided, since the lowest states are too close to rank with confidence.", "The gap depends on the order: in r²SCAN+rVV10 and on the same k-points, another state, with opposed spins and no net moment, has a gap of 0.27 eV."], "on_the_method": {"known_error": "In our tests HSE06 and r²SCAN disagreed on which magnets are half-metals, as on Co₂MnSi and Co₂FeSi, and we have no test of one spin's gap against measurement."}}, "run_times": {"this_property": ["HSE06 single point with band energies (16 atoms, 50 k-points, bands at 3 k-points, spin-polarised): 16 min on 16 vCPUs (Intel Xeon).", "HSE06 single point with band energies (16 atoms, 50 k-points, bands at 3 k-points, spin-polarised): 14 min on 32 vCPUs (Intel Xeon).", "PBEsol+U single point, 2 runs (16 atoms, 9 k-points, spin-polarised): 20 to 61 s each on 4 vCPUs (Intel Xeon).", "PBEsol+U search for the lowest filling of the orbitals (16 atoms, 9 k-points, spin-polarised, light settings): 7.3 min on 4 vCPUs (Intel Xeon).", "Together these used 12 vCPU-hours."]}}